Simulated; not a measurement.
{"material": "amorphous Si₀.₈Ti₀.₂O₁.₇₁N₀.₁₉ on 4H-SiC", "family": "amorphous insulators on GaN and silicon carbide", "design": {"channel": "4H-SiC", "host": "Si", "guest": "Ti", "share": 0.2, "nitrogen": 0.1}, "what": "one periodic stack of amorphous Si₀.₈Ti₀.₂O₁.₇₁N₀.₁₉ and 4H-SiC(0001), with two interfaces", "formula": "Ti7C120H24N8O70Si148", "method": "Quenched from the melt with the learned potential PET-MAD, and partly relaxed in r²SCAN with the channel's inner planes held. The barriers use this stack's line-up, HSE06 edges for the channel, and dielectric-dependent PBE0 edges for the vibrating glass. The channel is two mirrored halves, whose backs are capped with hydrogen and face each other across a gap.", "check_against_measurements": {"summary": "Barriers for holes were compared with 18 photoemission values from three groups, mostly of simple oxides on GaN. A change of insulator within one group's values was 0.63 eV off, against 1.03 eV for predicting no change, but among the metal oxides alone it was hardly better than predicting no change. Barriers for electrons failed the same check (1.6 eV off, no better than no change), and oxynitrides, the interface's own dipole and the other properties are unchecked.", "properties": {"barrier for holes": {"bar": "missed, with an error in a change of 0.63 eV, where 0.5 was allowed and predicting no change gives 1.03", "least_change_taken_as_resolved": "0.65 eV"}}, "failed": {"barrier for electrons": "an error in a change of 1.63 eV, against a bar of 0.50 and 1.60 for predicting no change"}}, "known_limit": "Against 12 measured cases on GaN and SiC, ten of this method's conduction edges were within about 0.8 eV, as often high as low. MgO's was about 3 eV too low, and that of an oxide of Al and Ti 1.5 eV too high. So a change in the barrier for electrons between insulators was no better than predicting none.", "caveats": ["By our own rule, a cell is partly crystallised if its cations' strongest Bragg peak is over half a perfect crystal's. Glassy ones have 0.15 to 0.4 of it, and some lie between.", "The hybrid's gaps of these glasses can miss those of real films by about 2 eV either way. Silica's is 9.9 eV against a measured 8.9 (Afanas'ev and Stesmans, 2000), and MgO's barriers on GaN are 2.3 eV for holes and 0.1 for electrons, against a measured 1.2 and 2.8 (Supardan and colleagues, 2019)."], "against_photoemission": "This very pair wasn't compared. In the check's SiO₂ on 4H-SiC, the insulator's conduction edge over the channel's valence edge is 0.13 eV above one group's measured value, and the barrier for holes is 0.88 eV above one group's measured value. Nitrogen moves the valence edge, and this design may miss by another amount.", "quench_ps": 13.8, "partly_crystallised": false, "strongest_bragg_peak_of_the_cations": 0.204, "barriers_ev": {"electrons": 1.323, "holes": 2.411}, "r2scan_gap_at_one_k_point_ev": 2.114, "largest_force_left_ev_angstrom": 0.13, "structure_from_learned_potential": {"lattice_angstrom": [[9.228, 5.328, 0.0], [-9.228, 5.328, 0.0], [0.0, 0.0, 44.5]], "sites_fractional": [["Si", 0.0014, 0.5016, 0.6141], ["Si", 0.1632, 0.8339, 0.6148], ["Si", 0.9982, 0.0043, 0.6155], ["Si", 0.1674, 0.3331, 0.6156], ["Si", 0.3328, 0.6724, 0.6162], ["Si", 0.331, 0.1722, 0.6182], ["Si", 0.5015, 0.5044, 0.6159], ["Si", 0.6768, 0.8336, 0.62], ["Si", 0.5006, 0.9957, 0.6152], ["Si", 0.6597, 0.3288, 0.6147], ["Si", 0.8343, 0.6653, 0.6158], ["Si", 0.8344, 0.1746, 0.6159], ["C", 0.1673, 0.6697, 0.6005], ["C", 0.3341, 0.0034, 0.6037], ["C", 0.1672, 0.1672, 0.6016], ["C", 0.3327, 0.5036, 0.6026], ["C", 0.5054, 0.8324, 0.603], ["C", 0.4964, 0.3347, 0.6018], ["C", 0.6698, 0.6683, 0.6023], ["C", 0.8317, 0.004, 0.6026], ["C", 0.6641, 0.1647, 0.6014], ["C", 0.83, 0.4961, 0.6016], ["C", 0.9978, 0.8356, 0.6014], ["C", 0.0028, 0.3357, 0.6015], ["Si", 0.1671, 0.6672, 0.5587], ["Si", 0.3334, 0.0011, 0.5598], ["Si", 0.1671, 0.1665, 0.5593], ["Si", 0.3331, 0.5009, 0.5597], ["Si", 0.5018, 0.833, 0.5599], ["Si", 0.4989, 0.3334, 0.5594], ["Si", 0.6674, 0.6675, 0.5597], ["Si", 0.8322, 0.0002, 0.5598], ["Si", 0.6661, 0.1658, 0.559], ["Si", 0.8322, 0.4992, 0.5591], ["Si", 0.9993, 0.8337, 0.5592], ["Si", 0.0007, 0.3335, 0.5591], ["C", 0.1667, 0.5, 0.5452], ["C", 0.3333, 0.8333, 0.5452], ["C", 0.1667, 1.0, 0.5452], ["C", 0.3333, 0.3333, 0.5452], ["C", 0.5, 0.6667, 0.5452], ["C", 0.5, 0.1667, 0.5452], ["C", 0.6667, 0.5, 0.5452], ["C", 0.8333, 0.8333, 0.5452], ["C", 0.6667, 1.0, 0.5452], ["C", 0.8333, 0.3333, 0.5452], ["C", 0.0, 0.6667, 0.5452], ["C", 0.0, 0.1667, 0.5452], ["Si", 0.1667, 0.5, 0.5027], ["Si", 0.3333, 0.8333, 0.5027], ["Si", 0.1667, 1.0, 0.5027], ["Si", 0.3333, 0.3333, 0.5027], ["Si", 0.5, 0.6667, 0.5027], ["Si", 0.5, 0.1667, 0.5027], ["Si", 0.6667, 0.5, 0.5027], ["Si", 0.8333, 0.8333, 0.5027], ["Si", 0.6667, 1.0, 0.5027], ["Si", 0.8333, 0.3333, 0.5027], ["Si", 0.0, 0.6667, 0.5027], ["Si", 0.0, 0.1667, 0.5027], ["C", 0.1667, 0.6667, 0.4885], ["C", 0.3333, 0.0, 0.4885], ["C", 0.1667, 0.1667, 0.4885], ["C", 0.3333, 0.5, 0.4885], ["C", 0.5, 0.8333, 0.4885], ["C", 0.5, 0.3333, 0.4885], ["C", 0.6667, 0.6667, 0.4885], ["C", 0.8333, 0.0, 0.4885], ["C", 0.6667, 0.1667, 0.4885], ["C", 0.8333, 0.5, 0.4885], ["C", 0.0, 0.8333, 0.4885], ["C", 0.0, 0.3333, 0.4885], ["Si", 0.1667, 0.6667, 0.4461], ["Si", 0.3333, 0.0, 0.4461], ["Si", 0.1667, 0.1667, 0.4461], ["Si", 0.3333, 0.5, 0.4461], ["Si", 0.5, 0.8333, 0.4461], ["Si", 0.5, 0.3333, 0.4461], ["Si", 0.6667, 0.6667, 0.4461], ["Si", 0.8333, 0.0, 0.4461], ["Si", 0.6667, 0.1667, 0.4461], ["Si", 0.8333, 0.5, 0.4461], ["Si", 0.0, 0.8333, 0.4461], ["Si", 0.0, 0.3333, 0.4461], ["C", 1.0, 0.5, 0.4321], ["C", 0.1667, 0.8333, 0.4321], ["C", 0.0, 0.0, 0.4321], ["C", 0.1667, 0.3333, 0.4321], ["C", 0.3333, 0.6667, 0.4321], ["C", 0.3333, 0.1667, 0.4321], ["C", 0.5, 0.5, 0.4321], ["C", 0.6667, 0.8333, 0.4321], ["C", 0.5, 1.0, 0.4321], ["C", 0.6667, 0.3333, 0.4321], ["C", 0.8333, 0.6667, 0.4321], ["C", 0.8333, 0.1667, 0.4321], ["Si", 1.0, 0.5, 0.3895], ["Si", 0.1667, 0.8333, 0.3895], ["Si", 0.0, 0.0, 0.3895], ["Si", 0.1667, 0.3333, 0.3895], ["Si", 0.3333, 0.6667, 0.3895], ["Si", 0.3333, 0.1667, 0.3895], ["Si", 0.5, 0.5, 0.3895], ["Si", 0.6667, 0.8333, 0.3895], ["Si", 0.5, 1.0, 0.3895], ["Si", 0.6667, 0.3333, 0.3895], ["Si", 0.8333, 0.6667, 0.3895], ["Si", 0.8333, 0.1667, 0.3895], ["C", 0.1667, 0.6667, 0.3753], ["C", 0.3333, 0.0, 0.3753], ["C", 0.1667, 0.1667, 0.3753], ["C", 0.3333, 0.5, 0.3753], ["C", 0.5, 0.8333, 0.3753], ["C", 0.5, 0.3333, 0.3753], ["C", 0.6667, 0.6667, 0.3753], ["C", 0.8333, 0.0, 0.3753], ["C", 0.6667, 0.1667, 0.3753], ["C", 0.8333, 0.5, 0.3753], ["C", 0.0, 0.8333, 0.3753], ["C", 0.0, 0.3333, 0.3753], ["H", 0.1667, 0.6667, 0.3513], ["H", 0.3333, 0.0, 0.3513], ["H", 0.1667, 0.1667, 0.3513], ["H", 0.3333, 0.5, 0.3513], ["H", 0.5, 0.8333, 0.3513], ["H", 0.5, 0.3333, 0.3513], ["H", 0.6667, 0.6667, 0.3513], ["H", 0.8333, 0.0, 0.3513], ["H", 0.6667, 0.1667, 0.3513], ["H", 0.8333, 0.5, 0.3513], ["H", 0.0, 0.8333, 0.3513], ["H", 0.0, 0.3333, 0.3513], ["Si", 0.9966, 0.5041, 0.9973], ["Si", 0.1657, 0.8415, 0.9998], ["Si", 0.9989, 0.0022, 0.0015], ["Si", 0.1627, 0.3309, 0.998], ["Si", 0.3355, 0.6723, 0.9988], ["Si", 0.3373, 0.1671, 0.0006], ["Si", 0.5036, 0.4978, 0.9982], ["Si", 0.6637, 0.8328, 0.0034], ["Si", 0.5043, 0.0022, 0.003], ["Si", 0.6638, 0.3331, 0.0006], ["Si", 0.8301, 0.6748, 0.9996], ["Si", 0.833, 0.1682, 0.9999], ["C", 0.1658, 0.6702, 0.0117], ["C", 0.3351, 0.0007, 0.015], ["C", 0.1685, 0.1685, 0.014], ["C", 0.3322, 0.5004, 0.0109], ["C", 0.4986, 0.8328, 0.0161], ["C", 0.4984, 0.3331, 0.0148], ["C", 0.664, 0.6674, 0.0153], ["C", 0.8311, 0.0009, 0.0149], ["C", 0.6697, 0.1698, 0.015], ["C", 0.832, 0.5053, 0.0125], ["C", 0.9983, 0.8354, 0.0145], ["C", 0.9994, 0.3375, 0.0129], ["Si", 0.1663, 0.667, 0.0556], ["Si", 0.3334, 0.0001, 0.057], ["Si", 0.1675, 0.1676, 0.0565], ["Si", 0.3329, 0.4998, 0.0553], ["Si", 0.4994, 0.8326, 0.0577], ["Si", 0.4995, 0.3335, 0.0567], ["Si", 0.6661, 0.6663, 0.0571], ["Si", 0.8329, 0.0002, 0.0571], ["Si", 0.6677, 0.1675, 0.057], ["Si", 0.8334, 0.5012, 0.0558], ["Si", 0.9996, 0.8334, 0.0568], ["Si", 0.0, 0.3346, 0.0559], ["C", 0.1667, 0.5, 0.0706], ["C", 0.3333, 0.8333, 0.0706], ["C", 0.1667, 1.0, 0.0706], ["C", 0.3333, 0.3333, 0.0706], ["C", 0.5, 0.6667, 0.0706], ["C", 0.5, 0.1667, 0.0706], ["C", 0.6667, 0.5, 0.0706], ["C", 0.8333, 0.8333, 0.0706], ["C", 0.6667, 1.0, 0.0706], ["C", 0.8333, 0.3333, 0.0706], ["C", 0.0, 0.6667, 0.0706], ["C", 0.0, 0.1667, 0.0706], ["Si", 0.1667, 0.5, 0.1132], ["Si", 0.3333, 0.8333, 0.1132], ["Si", 0.1667, 1.0, 0.1132], ["Si", 0.3333, 0.3333, 0.1132], ["Si", 0.5, 0.6667, 0.1132], ["Si", 0.5, 0.1667, 0.1132], ["Si", 0.6667, 0.5, 0.1132], ["Si", 0.8333, 0.8333, 0.1132], ["Si", 0.6667, 1.0, 0.1132], ["Si", 0.8333, 0.3333, 0.1132], ["Si", 0.0, 0.6667, 0.1132], ["Si", 0.0, 0.1667, 0.1132], ["C", 0.1667, 0.6667, 0.1273], ["C", 0.3333, 0.0, 0.1273], ["C", 0.1667, 0.1667, 0.1273], ["C", 0.3333, 0.5, 0.1273], ["C", 0.5, 0.8333, 0.1273], ["C", 0.5, 0.3333, 0.1273], ["C", 0.6667, 0.6667, 0.1273], ["C", 0.8333, 0.0, 0.1273], ["C", 0.6667, 0.1667, 0.1273], ["C", 0.8333, 0.5, 0.1273], ["C", 0.0, 0.8333, 0.1273], ["C", 0.0, 0.3333, 0.1273], ["Si", 0.1667, 0.6667, 0.1698], ["Si", 0.3333, 0.0, 0.1698], ["Si", 0.1667, 0.1667, 0.1698], ["Si", 0.3333, 0.5, 0.1698], ["Si", 0.5, 0.8333, 0.1698], ["Si", 0.5, 0.3333, 0.1698], ["Si", 0.6667, 0.6667, 0.1698], ["Si", 0.8333, 0.0, 0.1698], ["Si", 0.6667, 0.1667, 0.1698], ["Si", 0.8333, 0.5, 0.1698], ["Si", 0.0, 0.8333, 0.1698], ["Si", 0.0, 0.3333, 0.1698], ["C", 1.0, 0.5, 0.1838], ["C", 0.1667, 0.8333, 0.1838], ["C", 0.0, 0.0, 0.1838], ["C", 0.1667, 0.3333, 0.1838], ["C", 0.3333, 0.6667, 0.1838], ["C", 0.3333, 0.1667, 0.1838], ["C", 0.5, 0.5, 0.1838], ["C", 0.6667, 0.8333, 0.1838], ["C", 0.5, 1.0, 0.1838], ["C", 0.6667, 0.3333, 0.1838], ["C", 0.8333, 0.6667, 0.1838], ["C", 0.8333, 0.1667, 0.1838], ["Si", 1.0, 0.5, 0.2263], ["Si", 0.1667, 0.8333, 0.2263], ["Si", 0.0, 0.0, 0.2263], ["Si", 0.1667, 0.3333, 0.2263], ["Si", 0.3333, 0.6667, 0.2263], ["Si", 0.3333, 0.1667, 0.2263], ["Si", 0.5, 0.5, 0.2263], ["Si", 0.6667, 0.8333, 0.2263], ["Si", 0.5, 1.0, 0.2263], ["Si", 0.6667, 0.3333, 0.2263], ["Si", 0.8333, 0.6667, 0.2263], ["Si", 0.8333, 0.1667, 0.2263], ["C", 0.1667, 0.6667, 0.2405], ["C", 0.3333, 0.0, 0.2405], ["C", 0.1667, 0.1667, 0.2405], ["C", 0.3333, 0.5, 0.2405], ["C", 0.5, 0.8333, 0.2405], ["C", 0.5, 0.3333, 0.2405], ["C", 0.6667, 0.6667, 0.2405], ["C", 0.8333, 0.0, 0.2405], ["C", 0.6667, 0.1667, 0.2405], ["C", 0.8333, 0.5, 0.2405], ["C", 0.0, 0.8333, 0.2405], ["C", 0.0, 0.3333, 0.2405], ["H", 0.1667, 0.6667, 0.2645], ["H", 0.3333, 0.0, 0.2645], ["H", 0.1667, 0.1667, 0.2645], ["H", 0.3333, 0.5, 0.2645], ["H", 0.5, 0.8333, 0.2645], ["H", 0.5, 0.3333, 0.2645], ["H", 0.6667, 0.6667, 0.2645], ["H", 0.8333, 0.0, 0.2645], ["H", 0.6667, 0.1667, 0.2645], ["H", 0.8333, 0.5, 0.2645], ["H", 0.0, 0.8333, 0.2645], ["H", 0.0, 0.3333, 0.2645], ["Ti", 0.1746, 0.5014, 0.885], ["O", 0.3554, 0.5632, 0.808], ["O", 0.6245, 0.2912, 0.651], ["O", 0.9373, 0.8991, 0.7024], ["Si", 0.9866, 0.1525, 0.9486], ["O", 0.5053, 0.512, 0.652], ["O", 0.252, 0.4243, 0.7557], ["O", 0.3314, 0.7122, 0.8525], ["Si", 0.4839, 0.0172, 0.9031], ["Si", 0.4215, 0.8314, 0.6774], ["Si", 0.4809, 0.0423, 0.7915], ["O", 0.404, 0.3584, 0.7912], ["O", 0.6726, 0.485, 0.7731], ["Si", 0.7929, 0.5046, 0.8407], ["Si", 0.0686, 0.0205, 0.7233], ["O", 0.4492, 0.9867, 0.8677], ["N", 0.4301, 0.0016, 0.7538], ["O", 0.5743, 0.1869, 0.9103], ["Ti", 0.5538, 0.6307, 0.6861], ["O", 0.873, 0.646, 0.8615], ["O", 0.9978, 0.0229, 0.7558], ["O", 0.9924, 0.5132, 0.9605], ["O", 0.7719, 0.3648, 0.8591], ["O", 0.0769, 0.0701, 0.8622], ["Si", 0.8733, 0.9033, 0.7766], ["O", 0.497, 0.4118, 0.902], ["O", 0.3329, 0.9495, 0.9215], ["O", 0.8912, 0.2037, 0.8541], ["O", 0.1833, 0.3529, 0.8679], ["O", 0.5239, 0.9909, 0.9669], ["O", 0.6519, 0.3134, 0.9651], ["O", 0.1397, 0.2873, 0.8064], ["Si", 0.9123, 0.3535, 0.8683], ["O", 0.0081, 0.5221, 0.6505], ["O", 0.8535, 0.0793, 0.6963], ["O", 0.4939, 0.2366, 0.713], ["O", 0.4914, 0.9828, 0.6535], ["N", 0.5372, 0.5039, 0.9611], ["O", 0.1939, 0.0847, 0.9181], ["Si", 0.5605, 0.1419, 0.7323], ["O", 0.6263, 0.1087, 0.702], ["Ti", 0.8454, 0.2463, 0.6919], ["Si", 0.8494, 0.5937, 0.7787], ["Si", 0.2531, 0.0128, 0.9418], ["N", 0.0498, 0.4125, 0.717], ["O", 0.1317, 0.2996, 0.9614], ["O", 0.6324, 0.0412, 0.7964], ["Ti", 0.0581, 0.2093, 0.8427], ["O", 0.9664, 0.1037, 0.9137], ["O", 0.8625, 0.9861, 0.8082], ["O", 0.8886, 0.5436, 0.8096], ["Ti", 0.5968, 0.3541, 0.9284], ["O", 0.5823, 0.8114, 0.8246], ["N", 0.6473, 0.5697, 0.711], ["Si", 0.2852, 0.4094, 0.7903], ["O", 0.6409, 0.815, 0.9638], ["O", 0.1411, 0.8121, 0.6513], ["O", 0.1597, 0.8743, 0.964], ["Si", 0.1864, 0.3711, 0.7223], ["O", 0.3636, 0.7091, 0.9621], ["Si", 0.555, 0.3701, 0.7987], ["Si", 0.4426, 0.6661, 0.836], ["O", 0.3458, 0.5632, 0.9071], ["O", 0.9109, 0.5519, 0.7489], ["N", 0.3325, 0.1864, 0.6586], ["O", 0.7956, 0.3951, 0.6977], ["O", 0.0292, 0.6618, 0.6996], ["O", 0.8584, 0.6592, 0.6524], ["Si", 0.0045, 0.6621, 0.6647], ["O", 0.8196, 0.709, 0.9634], ["O", 0.9774, 0.8542, 0.8982], ["O", 0.6357, 0.6876, 0.9137], ["O", 0.1696, 0.3191, 0.652], ["N", 0.7026, 0.8259, 0.6585], ["O", 0.3288, 0.4396, 0.6973], ["Si", 0.3201, 0.8614, 0.8478], ["O", 0.3483, 0.153, 0.9639], ["O", 0.175, 0.9553, 0.7308], ["O", 0.3337, 0.7004, 0.6528], ["O", 0.5437, 0.9076, 0.915], ["Si", 0.4891, 0.5574, 0.8962], ["O", 0.6817, 0.2688, 0.7513], ["Si", 0.2557, 0.278, 0.6774], ["O", 0.8475, 0.1581, 0.9631], ["Si", 0.0178, 0.7452, 0.881], ["O", 0.1619, 0.8255, 0.8596], ["N", 0.9792, 0.3867, 0.9052], ["O", 0.4925, 0.7663, 0.6994], ["Si", 0.0501, 0.5707, 0.7267], ["O", 0.5175, 0.2037, 0.8015], ["Si", 0.8586, 0.9498, 0.6769], ["Ti", 0.6957, 0.4356, 0.7246], ["O", 0.1949, 0.7108, 0.7428], ["O", 0.7857, 0.4834, 0.9206], ["Si", 0.0513, 0.0287, 0.8974], ["O", 0.7032, 0.854, 0.7689], ["O", 0.0564, 0.6603, 0.9072], ["O", 0.8938, 0.7627, 0.7805], ["O", 0.4991, 0.5954, 0.8604], ["Si", 0.5093, 0.8512, 0.9492], ["Si", 0.6614, 0.6664, 0.9486], ["Si", 0.2767, 0.8826, 0.7328], ["O", 0.0527, 0.4957, 0.8533], ["Si", 0.687, 0.9271, 0.8004], ["O", 0.9935, 0.0177, 0.9652], ["Si", 0.9472, 0.5057, 0.925], ["Ti", 0.4892, 0.1587, 0.6746], ["N", 0.1541, 0.197, 0.7098], ["O", 0.9915, 0.0183, 0.6518], ["O", 0.3544, 0.9199, 0.8133], ["O", 0.6301, 0.4579, 0.8295], ["O", 0.8395, 0.2155, 0.6516], ["O", 0.3406, 0.8991, 0.6982]]}, "structure_after_r2scan": {"lattice_angstrom": [[9.228, 5.328, 0.0], [-9.228, 5.328, 0.0], [0.0, 0.0, 44.5]], "sites_fractional": [["Si", 0.0021, 0.5007, 0.6141], ["Si", 0.1637, 0.8326, 0.6149], ["Si", 0.9989, 0.0033, 0.6154], ["Si", 0.1682, 0.3321, 0.6157], ["Si", 0.3336, 0.6715, 0.6159], ["Si", 0.3321, 0.1712, 0.6179], ["Si", 0.5023, 0.5038, 0.6156], ["Si", 0.6778, 0.8323, 0.6197], ["Si", 0.5011, 0.9948, 0.615], ["Si", 0.6608, 0.3286, 0.6145], ["Si", 0.8354, 0.6645, 0.6158], ["Si", 0.8351, 0.1736, 0.6159], ["C", 0.168, 0.6688, 0.6004], ["C", 0.3345, 0.002, 0.6036], ["C", 0.1675, 0.1664, 0.6015], ["C", 0.3332, 0.5027, 0.6026], ["C", 0.506, 0.8318, 0.6027], ["C", 0.4976, 0.3345, 0.6017], ["C", 0.6705, 0.6671, 0.6021], ["C", 0.8326, 0.0034, 0.6025], ["C", 0.6648, 0.1639, 0.6014], ["C", 0.8309, 0.4955, 0.6015], ["C", 0.9988, 0.8353, 0.6014], ["C", 0.0036, 0.3351, 0.6016], ["Si", 0.1672, 0.667, 0.5588], ["Si", 0.3333, 0.0007, 0.5598], ["Si", 0.1672, 0.1664, 0.5593], ["Si", 0.3331, 0.5007, 0.5597], ["Si", 0.502, 0.833, 0.5598], ["Si", 0.4991, 0.3334, 0.5594], ["Si", 0.6676, 0.6672, 0.5597], ["Si", 0.8322, 0.0001, 0.5598], ["Si", 0.6663, 0.1656, 0.5591], ["Si", 0.8322, 0.4989, 0.5591], ["Si", 0.9994, 0.8337, 0.5592], ["Si", 0.0009, 0.3335, 0.5592], ["C", 0.1667, 0.5, 0.5452], ["C", 0.3333, 0.8333, 0.5452], ["C", 0.1667, 1.0, 0.5452], ["C", 0.3333, 0.3333, 0.5452], ["C", 0.5, 0.6667, 0.5452], ["C", 0.5, 0.1667, 0.5452], ["C", 0.6667, 0.5, 0.5452], ["C", 0.8333, 0.8333, 0.5452], ["C", 0.6667, 1.0, 0.5452], ["C", 0.8333, 0.3333, 0.5452], ["C", 0.0, 0.6667, 0.5452], ["C", 0.0, 0.1667, 0.5452], ["Si", 0.1667, 0.5, 0.5027], ["Si", 0.3333, 0.8333, 0.5027], ["Si", 0.1667, 1.0, 0.5027], ["Si", 0.3333, 0.3333, 0.5027], ["Si", 0.5, 0.6667, 0.5027], ["Si", 0.5, 0.1667, 0.5027], ["Si", 0.6667, 0.5, 0.5027], ["Si", 0.8333, 0.8333, 0.5027], ["Si", 0.6667, 1.0, 0.5027], ["Si", 0.8333, 0.3333, 0.5027], ["Si", 0.0, 0.6667, 0.5027], ["Si", 0.0, 0.1667, 0.5027], ["C", 0.1667, 0.6667, 0.4885], ["C", 0.3333, 0.0, 0.4885], ["C", 0.1667, 0.1667, 0.4885], ["C", 0.3333, 0.5, 0.4885], ["C", 0.5, 0.8333, 0.4885], ["C", 0.5, 0.3333, 0.4885], ["C", 0.6667, 0.6667, 0.4885], ["C", 0.8333, 0.0, 0.4885], ["C", 0.6667, 0.1667, 0.4885], ["C", 0.8333, 0.5, 0.4885], ["C", 0.0, 0.8333, 0.4885], ["C", 0.0, 0.3333, 0.4885], ["Si", 0.1667, 0.6667, 0.4461], ["Si", 0.3333, 0.0, 0.4461], ["Si", 0.1667, 0.1667, 0.4461], ["Si", 0.3333, 0.5, 0.4461], ["Si", 0.5, 0.8333, 0.4461], ["Si", 0.5, 0.3333, 0.4461], ["Si", 0.6667, 0.6667, 0.4461], ["Si", 0.8333, 0.0, 0.4461], ["Si", 0.6667, 0.1667, 0.4461], ["Si", 0.8333, 0.5, 0.4461], ["Si", 0.0, 0.8333, 0.4461], ["Si", 0.0, 0.3333, 0.4461], ["C", 1.0, 0.5, 0.4321], ["C", 0.1667, 0.8333, 0.4321], ["C", 0.0, 0.0, 0.4321], ["C", 0.1667, 0.3333, 0.4321], ["C", 0.3333, 0.6667, 0.4321], ["C", 0.3333, 0.1667, 0.4321], ["C", 0.5, 0.5, 0.4321], ["C", 0.6667, 0.8333, 0.4321], ["C", 0.5, 1.0, 0.4321], ["C", 0.6667, 0.3333, 0.4321], ["C", 0.8333, 0.6667, 0.4321], ["C", 0.8333, 0.1667, 0.4321], ["Si", 1.0, 0.5, 0.3895], ["Si", 0.1667, 0.8333, 0.3895], ["Si", 0.0, 0.0, 0.3895], ["Si", 0.1667, 0.3333, 0.3895], ["Si", 0.3333, 0.6667, 0.3895], ["Si", 0.3333, 0.1667, 0.3895], ["Si", 0.5, 0.5, 0.3895], ["Si", 0.6667, 0.8333, 0.3895], ["Si", 0.5, 1.0, 0.3895], ["Si", 0.6667, 0.3333, 0.3895], ["Si", 0.8333, 0.6667, 0.3895], ["Si", 0.8333, 0.1667, 0.3895], ["C", 0.1667, 0.6667, 0.3753], ["C", 0.3333, 0.0, 0.3753], ["C", 0.1667, 0.1667, 0.3753], ["C", 0.3333, 0.5, 0.3753], ["C", 0.5, 0.8333, 0.3753], ["C", 0.5, 0.3333, 0.3753], ["C", 0.6667, 0.6667, 0.3753], ["C", 0.8333, 0.0, 0.3753], ["C", 0.6667, 0.1667, 0.3753], ["C", 0.8333, 0.5, 0.3753], ["C", 0.0, 0.8333, 0.3753], ["C", 0.0, 0.3333, 0.3753], ["H", 0.1667, 0.6667, 0.3513], ["H", 0.3333, 0.0, 0.3513], ["H", 0.1667, 0.1667, 0.3513], ["H", 0.3333, 0.5, 0.3513], ["H", 0.5, 0.8333, 0.3513], ["H", 0.5, 0.3333, 0.3513], ["H", 0.6667, 0.6667, 0.3513], ["H", 0.8333, 0.0, 0.3513], ["H", 0.6667, 0.1667, 0.3513], ["H", 0.8333, 0.5, 0.3513], ["H", 0.0, 0.8333, 0.3513], ["H", 0.0, 0.3333, 0.3513], ["Si", 0.9964, 0.4999, 0.9973], ["Si", 0.1651, 0.838, 0.9997], ["Si", 0.9984, 0.9987, 0.0016], ["Si", 0.1615, 0.3269, 0.9976], ["Si", 0.3344, 0.6687, 0.9988], ["Si", 0.3365, 0.1639, 0.0005], ["Si", 0.5026, 0.4946, 0.998], ["Si", 0.6637, 0.8297, 0.0033], ["Si", 0.5036, 0.9992, 0.0027], ["Si", 0.6631, 0.3299, 0.0004], ["Si", 0.83, 0.6712, 0.9995], ["Si", 0.8324, 0.1646, 0.9997], ["C", 0.165, 0.6671, 0.0115], ["C", 0.3347, 0.9978, 0.0148], ["C", 0.1683, 0.1659, 0.0138], ["C", 0.3311, 0.4972, 0.0107], ["C", 0.4983, 0.83, 0.0159], ["C", 0.498, 0.3303, 0.0147], ["C", 0.6638, 0.6647, 0.0152], ["C", 0.8306, 0.998, 0.0148], ["C", 0.6691, 0.1668, 0.0147], ["C", 0.8319, 0.502, 0.0123], ["C", 0.9981, 0.8324, 0.0144], ["C", 0.9989, 0.3343, 0.0127], ["Si", 0.1662, 0.6665, 0.0555], ["Si", 0.3334, 0.9996, 0.0569], ["Si", 0.1676, 0.1671, 0.0563], ["Si", 0.3326, 0.499, 0.0552], ["Si", 0.4994, 0.8321, 0.0575], ["Si", 0.4993, 0.3329, 0.0566], ["Si", 0.666, 0.6659, 0.057], ["Si", 0.8325, 0.9995, 0.0571], ["Si", 0.6677, 0.167, 0.0568], ["Si", 0.8332, 0.5006, 0.0557], ["Si", 0.9993, 0.8328, 0.0567], ["Si", 0.9998, 0.3339, 0.0558], ["C", 0.1667, 0.5, 0.0706], ["C", 0.3333, 0.8333, 0.0706], ["C", 0.1667, 1.0, 0.0706], ["C", 0.3333, 0.3333, 0.0706], ["C", 0.5, 0.6667, 0.0706], ["C", 0.5, 0.1667, 0.0706], ["C", 0.6667, 0.5, 0.0706], ["C", 0.8333, 0.8333, 0.0706], ["C", 0.6667, 1.0, 0.0706], ["C", 0.8333, 0.3333, 0.0706], ["C", 0.0, 0.6667, 0.0706], ["C", 0.0, 0.1667, 0.0706], ["Si", 0.1667, 0.5, 0.1132], ["Si", 0.3333, 0.8333, 0.1132], ["Si", 0.1667, 1.0, 0.1132], ["Si", 0.3333, 0.3333, 0.1132], ["Si", 0.5, 0.6667, 0.1132], ["Si", 0.5, 0.1667, 0.1132], ["Si", 0.6667, 0.5, 0.1132], ["Si", 0.8333, 0.8333, 0.1132], ["Si", 0.6667, 1.0, 0.1132], ["Si", 0.8333, 0.3333, 0.1132], ["Si", 0.0, 0.6667, 0.1132], ["Si", 0.0, 0.1667, 0.1132], ["C", 0.1667, 0.6667, 0.1273], ["C", 0.3333, 0.0, 0.1273], ["C", 0.1667, 0.1667, 0.1273], ["C", 0.3333, 0.5, 0.1273], ["C", 0.5, 0.8333, 0.1273], ["C", 0.5, 0.3333, 0.1273], ["C", 0.6667, 0.6667, 0.1273], ["C", 0.8333, 0.0, 0.1273], ["C", 0.6667, 0.1667, 0.1273], ["C", 0.8333, 0.5, 0.1273], ["C", 0.0, 0.8333, 0.1273], ["C", 0.0, 0.3333, 0.1273], ["Si", 0.1667, 0.6667, 0.1698], ["Si", 0.3333, 0.0, 0.1698], ["Si", 0.1667, 0.1667, 0.1698], ["Si", 0.3333, 0.5, 0.1698], ["Si", 0.5, 0.8333, 0.1698], ["Si", 0.5, 0.3333, 0.1698], ["Si", 0.6667, 0.6667, 0.1698], ["Si", 0.8333, 0.0, 0.1698], ["Si", 0.6667, 0.1667, 0.1698], ["Si", 0.8333, 0.5, 0.1698], ["Si", 0.0, 0.8333, 0.1698], ["Si", 0.0, 0.3333, 0.1698], ["C", 1.0, 0.5, 0.1838], ["C", 0.1667, 0.8333, 0.1838], ["C", 0.0, 0.0, 0.1838], ["C", 0.1667, 0.3333, 0.1838], ["C", 0.3333, 0.6667, 0.1838], ["C", 0.3333, 0.1667, 0.1838], ["C", 0.5, 0.5, 0.1838], ["C", 0.6667, 0.8333, 0.1838], ["C", 0.5, 1.0, 0.1838], ["C", 0.6667, 0.3333, 0.1838], ["C", 0.8333, 0.6667, 0.1838], ["C", 0.8333, 0.1667, 0.1838], ["Si", 1.0, 0.5, 0.2263], ["Si", 0.1667, 0.8333, 0.2263], ["Si", 0.0, 0.0, 0.2263], ["Si", 0.1667, 0.3333, 0.2263], ["Si", 0.3333, 0.6667, 0.2263], ["Si", 0.3333, 0.1667, 0.2263], ["Si", 0.5, 0.5, 0.2263], ["Si", 0.6667, 0.8333, 0.2263], ["Si", 0.5, 1.0, 0.2263], ["Si", 0.6667, 0.3333, 0.2263], ["Si", 0.8333, 0.6667, 0.2263], ["Si", 0.8333, 0.1667, 0.2263], ["C", 0.1667, 0.6667, 0.2405], ["C", 0.3333, 0.0, 0.2405], ["C", 0.1667, 0.1667, 0.2405], ["C", 0.3333, 0.5, 0.2405], ["C", 0.5, 0.8333, 0.2405], ["C", 0.5, 0.3333, 0.2405], ["C", 0.6667, 0.6667, 0.2405], ["C", 0.8333, 0.0, 0.2405], ["C", 0.6667, 0.1667, 0.2405], ["C", 0.8333, 0.5, 0.2405], ["C", 0.0, 0.8333, 0.2405], ["C", 0.0, 0.3333, 0.2405], ["H", 0.1667, 0.6667, 0.2645], ["H", 0.3333, 0.0, 0.2645], ["H", 0.1667, 0.1667, 0.2645], ["H", 0.3333, 0.5, 0.2645], ["H", 0.5, 0.8333, 0.2645], ["H", 0.5, 0.3333, 0.2645], ["H", 0.6667, 0.6667, 0.2645], ["H", 0.8333, 0.0, 0.2645], ["H", 0.6667, 0.1667, 0.2645], ["H", 0.8333, 0.5, 0.2645], ["H", 0.0, 0.8333, 0.2645], ["H", 0.0, 0.3333, 0.2645], ["Ti", 0.1734, 0.4788, 0.8858], ["O", 0.3486, 0.5429, 0.8089], ["O", 0.6266, 0.2916, 0.6508], ["O", 0.9378, 0.8924, 0.702], ["Si", 0.9842, 0.1443, 0.9483], ["O", 0.5064, 0.5114, 0.6519], ["O", 0.2466, 0.4085, 0.7563], ["O", 0.3355, 0.7041, 0.8515], ["Si", 0.4839, 0.0083, 0.9027], ["Si", 0.4258, 0.8297, 0.677], ["Si", 0.4826, 0.0312, 0.7914], ["O", 0.409, 0.3485, 0.7898], ["O", 0.6765, 0.4751, 0.7728], ["Si", 0.796, 0.4939, 0.8405], ["Si", 0.0696, 0.0121, 0.723], ["O", 0.4496, 0.9772, 0.8674], ["N", 0.4325, 0.9945, 0.7536], ["O", 0.5803, 0.1781, 0.9095], ["Ti", 0.5588, 0.6285, 0.6857], ["O", 0.8772, 0.6342, 0.8616], ["O", 0.0005, 0.0131, 0.7558], ["O", 0.9937, 0.504, 0.9603], ["O", 0.7763, 0.3535, 0.8583], ["O", 0.0678, 0.0457, 0.8623], ["Si", 0.876, 0.8924, 0.7763], ["O", 0.5, 0.4015, 0.9018], ["O", 0.3334, 0.9468, 0.9209], ["O", 0.8904, 0.1862, 0.8542], ["O", 0.1826, 0.3294, 0.8695], ["O", 0.5237, 0.9857, 0.9666], ["O", 0.6513, 0.3076, 0.9648], ["O", 0.1432, 0.2649, 0.8072], ["Si", 0.9125, 0.3365, 0.8682], ["O", 0.0093, 0.5206, 0.6505], ["O", 0.8549, 0.0738, 0.6966], ["O", 0.4978, 0.2313, 0.7135], ["O", 0.4931, 0.9819, 0.6533], ["N", 0.5365, 0.4996, 0.961], ["O", 0.192, 0.0776, 0.9179], ["Si", 0.565, 0.1348, 0.7323], ["O", 0.627, 0.1015, 0.7015], ["Ti", 0.8481, 0.2413, 0.6919], ["Si", 0.853, 0.5832, 0.7786], ["Si", 0.2532, 0.0078, 0.9418], ["N", 0.0525, 0.407, 0.7165], ["O", 0.1291, 0.2923, 0.9609], ["O", 0.6316, 0.0252, 0.796], ["Ti", 0.0573, 0.1905, 0.8433], ["O", 0.9603, 0.0871, 0.9138], ["O", 0.8619, 0.9713, 0.8081], ["O", 0.8919, 0.5327, 0.8095], ["Ti", 0.6006, 0.3444, 0.9277], ["O", 0.5821, 0.7906, 0.8228], ["N", 0.6499, 0.5612, 0.7097], ["Si", 0.284, 0.3915, 0.7906], ["O", 0.6401, 0.8092, 0.9633], ["O", 0.1419, 0.8098, 0.6514], ["O", 0.16, 0.8689, 0.9637], ["Si", 0.1863, 0.3619, 0.7224], ["O", 0.3622, 0.7038, 0.9619], ["Si", 0.5585, 0.3595, 0.7985], ["Si", 0.4412, 0.6513, 0.8357], ["O", 0.346, 0.5503, 0.9073], ["O", 0.9154, 0.5435, 0.749], ["N", 0.3349, 0.1844, 0.6582], ["O", 0.7964, 0.3881, 0.6978], ["O", 0.0281, 0.6552, 0.6998], ["O", 0.8605, 0.6576, 0.6523], ["Si", 0.0058, 0.6601, 0.6648], ["O", 0.8189, 0.7029, 0.9631], ["O", 0.9802, 0.8385, 0.8998], ["O", 0.6374, 0.6787, 0.9133], ["O", 0.1715, 0.3173, 0.6522], ["N", 0.706, 0.8231, 0.658], ["O", 0.3295, 0.431, 0.6978], ["Si", 0.3217, 0.8506, 0.8475], ["O", 0.3475, 0.1484, 0.9636], ["O", 0.1767, 0.9473, 0.7301], ["O", 0.337, 0.6993, 0.6526], ["O", 0.5399, 0.8963, 0.9149], ["Si", 0.4905, 0.5465, 0.8964], ["O", 0.6885, 0.2599, 0.7511], ["Si", 0.2551, 0.2718, 0.6772], ["O", 0.8462, 0.1519, 0.9628], ["Si", 0.0214, 0.7326, 0.8814], ["O", 0.1632, 0.8132, 0.8595], ["N", 0.9767, 0.3705, 0.9051], ["O", 0.4982, 0.7642, 0.6988], ["Si", 0.0528, 0.5645, 0.7264], ["O", 0.523, 0.194, 0.8014], ["Si", 0.8608, 0.9463, 0.6767], ["Ti", 0.696, 0.4286, 0.7244], ["O", 0.1981, 0.7042, 0.7424], ["O", 0.789, 0.4735, 0.9197], ["Si", 0.0463, 0.0122, 0.8979], ["O", 0.707, 0.8434, 0.7678], ["O", 0.0598, 0.6449, 0.9067], ["O", 0.8964, 0.7518, 0.7799], ["O", 0.4961, 0.5809, 0.8605], ["Si", 0.508, 0.8449, 0.9493], ["Si", 0.661, 0.6603, 0.9485], ["Si", 0.2794, 0.8759, 0.7326], ["O", 0.0586, 0.4744, 0.8532], ["Si", 0.6871, 0.9117, 0.7996], ["O", 0.9921, 0.0111, 0.9653], ["Si", 0.9488, 0.4924, 0.9249], ["Ti", 0.4928, 0.1593, 0.6746], ["N", 0.1535, 0.1881, 0.7094], ["O", 0.9935, 0.0167, 0.6517], ["O", 0.354, 0.91, 0.8129], ["O", 0.6334, 0.4484, 0.8292], ["O", 0.8397, 0.2109, 0.6517], ["O", 0.3423, 0.8919, 0.6981]]}, "definitions": "The barrier for holes is the channel's valence edge less the insulator's, and that for electrons is the insulator's conduction edge less the channel's. By our own rule, the glass's valence edge passes over one filled level for every 20 anions, which in oxides usually puts it 0.2 to 0.7 eV under the highest, and with nitrogen can put it further. Its conduction edge passes over up to as many empty levels that are spread over fewer than ten atoms.", "run_times": ["r²SCAN and HSE06 on the channel's crystal (8 atoms): 8 s on 16 vCPUs (Intel Xeon).", "melt, quench and vibrations of the glass with PET-MAD, 6 runs (116 atoms): 2,561 to 2,648 s each on 4 vCPUs (AMD EPYC).", "r²SCAN relaxation of the glass in the DFT code, 6 runs (116 atoms): 139 to 370 s each on 16 vCPUs (Intel Xeon).", "levels of the glass in the DFT code, once with HSE06 and twice with dielectric-dependent PBE0, 6 runs (116 atoms): 276 to 743 s each on 16 vCPUs (Intel Xeon).", "melt and quench of the insulator on the channel with PET-MAD, 10 runs (281 atoms): 1,237 to 2,406 s each on 16 vCPUs (AMD EPYC).", "r²SCAN relaxation of the stack in the DFT code, 10 runs (377 atoms): 210 to 534 s each on 16 vCPUs (Intel Xeon)."]}